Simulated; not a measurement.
{"series": "Adatoms on W(110) with Cr in a quarter of its top layer", "what_changes": "the adatom", "about": "These values are gathered from the members' own records, and the series may have further members that aren't given here. A pair of members is compared in the methods that have both. The methods disagree on it if two put it in opposite orders, each by more than any stated margin, and it's otherwise too close to tell if one is within that margin. Signs are counted likewise. A percentage is null where the mean size is within the margin. Agreement between methods doesn't show that they're right.", "quantities": [{"quantity": "barrier for hopping, in the easiest direction, in eV", "methods_and_checks": ["Plane-wave PAW in the DFT code. Sites and paths were searched on a learned potential that was corrected to each member's first method, and were converged in every semilocal one, while any hybrid's values are single points. A barrier for hopping is the highest saddle on the lowest route that was found from the adatom's lowest site to a copy of it, less that site's energy. On flat faces, mostly of metals, r²SCAN+rVV10's barriers have a median error of 26% against 87 measurements, which misses our mark of 20%. No strained, capped, alloyed or partly covered metal was among them."], "members": [{"member": "Cu", "note": "Its own record lists a doubt.", "PBEsol": 0.458, "r²SCAN+rVV10": 0.342, "RPBE": 0.318}, {"member": "Mo", "note": "Its own record lists a doubt.", "PBEsol": 1.372, "r²SCAN+rVV10": 1.18, "RPBE": 1.203}, {"member": "Ru", "note": "Its own record lists a doubt.", "PBEsol": 1.14, "r²SCAN+rVV10": 0.858, "RPBE": 0.927}, {"member": "W", "note": "Its own record lists a doubt.", "PBEsol": 1.559, "r²SCAN+rVV10": 1.378, "RPBE": 1.386}], "agreement": {"margin": 0.02, "all methods": {"on_each_member's_sign": {"agree": 4, "disagree": 0}, "on_each_pair's_order": {"agree": 6, "disagree": 0}}, "r²SCAN+rVV10 against PBEsol": {"on_each_member's_sign": {"agree": 4, "disagree": 0}, "on_each_pair's_order": {"agree": 6, "disagree": 0}, "mean_difference": -0.193, "mean_absolute_difference_as_percent_of_the_mean_size": 17.0, "mean_absolute_difference_in_changes_between_members_as_percent_of_their_mean_size": 14.4}, "RPBE against PBEsol": {"on_each_member's_sign": {"agree": 4, "disagree": 0}, "on_each_pair's_order": {"agree": 6, "disagree": 0}, "mean_difference": -0.174, "mean_absolute_difference_as_percent_of_the_mean_size": 15.3, "mean_absolute_difference_in_changes_between_members_as_percent_of_their_mean_size": 6.3}}}, {"quantity": "adsorption energy, in eV", "methods_and_checks": ["Plane-wave PAW in the DFT code. Sites and paths were searched on a learned potential that was corrected to each member's first method, and were converged in every semilocal one, while any hybrid's values are single points. An adsorption energy is from the clean slab and the free atom, and is negative where the atom binds. Against 26 measured adsorption energies of metal atoms, nearly all on metals, r²SCAN+rVV10's median error is 26% (0.53 eV; always guessing the measured median gives 15%), and it binds too strongly in 21. That misses our mark of 10%."], "members": [{"member": "Cu", "note": "Its own record lists a doubt.", "PBEsol": -4.007, "r²SCAN+rVV10": -3.972, "RPBE": -3.151}, {"member": "Mo", "note": "Its own record lists a doubt.", "PBEsol": -6.654, "r²SCAN+rVV10": -5.435, "RPBE": -5.334}, {"member": "Ru", "note": "Its own record lists a doubt.", "PBEsol": -7.779, "r²SCAN+rVV10": -6.625, "RPBE": -6.235}, {"member": "W", "note": "Its own record lists a doubt.", "PBEsol": -8.108, "r²SCAN+rVV10": -7.13, "RPBE": -6.749}], "agreement": {"margin": 0.02, "all methods": {"on_each_member's_sign": {"agree": 4, "disagree": 0}, "on_each_pair's_order": {"agree": 6, "disagree": 0}}, "r²SCAN+rVV10 against PBEsol": {"on_each_member's_sign": {"agree": 4, "disagree": 0}, "on_each_pair's_order": {"agree": 6, "disagree": 0}, "mean_difference": 0.847, "mean_absolute_difference_as_percent_of_the_mean_size": 12.8, "mean_absolute_difference_in_changes_between_members_as_percent_of_their_mean_size": 27.8}, "RPBE against PBEsol": {"on_each_member's_sign": {"agree": 4, "disagree": 0}, "on_each_pair's_order": {"agree": 6, "disagree": 0}, "mean_difference": 1.27, "mean_absolute_difference_as_percent_of_the_mean_size": 19.1, "mean_absolute_difference_in_changes_between_members_as_percent_of_their_mean_size": 15.7}}}]}